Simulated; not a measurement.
{"series": "Wet etching by H₃PO₄, with 6 further water molecules: Si–NHSiH₃, with NH₂ or OH on the centre", "what_changes": "the number of OH groups on the centre", "about": "These values are gathered from the members' own records, and the series may have further members that aren't given here. A pair of members is compared in the methods that have both. The methods disagree on it if two put it in opposite orders, each by more than any stated margin, and it's otherwise too close to tell if one is within that margin. Signs are counted likewise. A percentage is null where the mean size is within the margin. Agreement between methods doesn't show that they're right.", "quantities": [{"quantity": "the free-energy barrier at 25 °C, in kJ/mol, as the largest rise from the separate reactants, their complex or an intermediate", "methods_and_checks": ["Each cluster is a free molecule, whose name gives the bond that breaks after a dash, or as atoms 1 and 2 of its SMILES, and one step's rate isn't a film's etch rate. The functionals' values are def2-TZVPD single points by PySCF 2.15.1, in SMD water unless another continuum is named, on B3LYP-D4's structures, which a learned potential proposed, and with B3LYP-D4's vibrations. Any CCSD(T) is Psi4 1.11's DLPNO, with MP2's correction to the basis limit and ωB97M-V's solvation. The separate reactants are the cluster alone, and the etchant with its waters, each at 1 mol/L but for water, which is pure. Every method's barrier is along the path whose top is the lowest found by ωB97M-V, though it may start from a minimum beside that path, and every method's highest free energy is on that same path, which needn't be the lowest by the other methods. These calculations missed their check against measurements. ωB97M-V's barriers are 13 kJ/mol (17%) off on average for molecules in water, and order 49 of 53 clearly different pairs rightly, but its differences are about as far off as the measured ones are large. Against films' etch rates it's 27 kJ/mol (30%) off for Si, Ge and their compounds, and 44 (54%) too low for metals' oxides. It orders only 24 of 35 clear pairs of films rightly, and wrongly makes nitride faster than silica in dilute HF, and Ge slower than Si in H₂O₂."]}, {"quantity": "the path's highest free energy above the separate reactants at 25 °C, in kJ/mol", "methods_and_checks": ["Each cluster is a free molecule, whose name gives the bond that breaks after a dash, or as atoms 1 and 2 of its SMILES, and one step's rate isn't a film's etch rate. The functionals' values are def2-TZVPD single points by PySCF 2.15.1, in SMD water unless another continuum is named, on B3LYP-D4's structures, which a learned potential proposed, and with B3LYP-D4's vibrations. Any CCSD(T) is Psi4 1.11's DLPNO, with MP2's correction to the basis limit and ωB97M-V's solvation. The separate reactants are the cluster alone, and the etchant with its waters, each at 1 mol/L but for water, which is pure. Every method's barrier is along the path whose top is the lowest found by ωB97M-V, though it may start from a minimum beside that path, and every method's highest free energy is on that same path, which needn't be the lowest by the other methods. These calculations missed their check against measurements. ωB97M-V's barriers are 13 kJ/mol (17%) off on average for molecules in water, and order 49 of 53 clearly different pairs rightly, but its differences are about as far off as the measured ones are large. Against films' etch rates it's 27 kJ/mol (30%) off for Si, Ge and their compounds, and 44 (54%) too low for metals' oxides. It orders only 24 of 35 clear pairs of films rightly, and wrongly makes nitride faster than silica in dilute HF, and Ge slower than Si in H₂O₂."], "members": [{"member": "Si(NH₂)₂(OH)–NHSiH₃", "ωB97M-V": 13.8, "PBE0-D3(BJ)": 12.7, "r²SCAN-D4": 15.4, "LC-ωPBE-D3(BJ)": 12.4, "ωB97M-V in C-PCM": 23.8}, {"member": "Si(OH)₃–NHSiH₃", "ωB97M-V": 36.5, "PBE0-D3(BJ)": 38.4, "r²SCAN-D4": 33.6, "LC-ωPBE-D3(BJ)": 38.1, "ωB97M-V in C-PCM": 41.5}], "agreement": {"margin": 4.0, "all methods": {"on_each_member's_sign": {"agree": 2, "disagree": 0}, "on_each_pair's_order": {"agree": 1, "disagree": 0}}, "PBE0-D3(BJ) against ωB97M-V": {"on_each_member's_sign": {"agree": 2, "disagree": 0}, "on_each_pair's_order": {"agree": 1, "disagree": 0}, "mean_difference": 0.4, "mean_absolute_difference_as_percent_of_the_mean_size": 6.0, "mean_absolute_difference_in_changes_between_members_as_percent_of_their_mean_size": 13.2}, "r²SCAN-D4 against ωB97M-V": {"on_each_member's_sign": {"agree": 2, "disagree": 0}, "on_each_pair's_order": {"agree": 1, "disagree": 0}, "mean_difference": -0.65, "mean_absolute_difference_as_percent_of_the_mean_size": 8.9, "mean_absolute_difference_in_changes_between_members_as_percent_of_their_mean_size": 19.8}, "LC-ωPBE-D3(BJ) against ωB97M-V": {"on_each_member's_sign": {"agree": 2, "disagree": 0}, "on_each_pair's_order": {"agree": 1, "disagree": 0}, "mean_difference": 0.1, "mean_absolute_difference_as_percent_of_the_mean_size": 6.0, "mean_absolute_difference_in_changes_between_members_as_percent_of_their_mean_size": 13.2}, "ωB97M-V in C-PCM against ωB97M-V": {"on_each_member's_sign": {"agree": 2, "disagree": 0}, "on_each_pair's_order": {"agree": 1, "disagree": 0}, "mean_difference": 7.5, "mean_absolute_difference_as_percent_of_the_mean_size": 29.8, "mean_absolute_difference_in_changes_between_members_as_percent_of_their_mean_size": 22.0}}}, {"quantity": "the free energy of the whole reaction with the neutral reagent, between separate molecules with no explicit water at 25 °C, in kJ/mol", "methods_and_checks": ["Each cluster is a free molecule, whose name gives the bond that breaks after a dash, or as atoms 1 and 2 of its SMILES, and one step's rate isn't a film's etch rate. The functionals' values are def2-TZVPD single points by PySCF 2.15.1, in SMD water unless another continuum is named, on B3LYP-D4's structures, which a learned potential proposed, and with B3LYP-D4's vibrations. Any CCSD(T) is Psi4 1.11's DLPNO, with MP2's correction to the basis limit and ωB97M-V's solvation. The separate reactants are the cluster alone, and the etchant with its waters, each at 1 mol/L but for water, which is pure.", "Against eight measured equilibria, ωB97M-V's net reactions are 28 kJ/mol (109%) too favourable for the four in which HF replaces a borate's OH, and 6 (47%) off on average for the rest."], "members": [{"member": "Si(NH₂)₂(OH)–NHSiH₃", "note": "The form of N[Si](N)(O)OP(=O)(O)O that is used has NH₃(Si) and O(P) in place of the named form's NH₂(Si) and OH(P), since none was found that is clearly lower by ωB97M-V.", "ωB97M-V": -62.8, "PBE0-D3(BJ)": -65.2, "r²SCAN-D4": -69.1, "LC-ωPBE-D3(BJ)": -65.9, "CCSD(T)": -62.4, "ωB97M-V in C-PCM": -55.9}, {"member": "Si(OH)₃–NHSiH₃", "ωB97M-V": -30.0, "PBE0-D3(BJ)": -28.2, "r²SCAN-D4": -32.0, "LC-ωPBE-D3(BJ)": -28.0, "CCSD(T)": -30.6, "ωB97M-V in C-PCM": -35.9}], "agreement": {"margin": 4.0, "all methods": {"on_each_member's_sign": {"agree": 2, "disagree": 0}, "on_each_pair's_order": {"agree": 1, "disagree": 0}}, "PBE0-D3(BJ) against ωB97M-V": {"on_each_member's_sign": {"agree": 2, "disagree": 0}, "on_each_pair's_order": {"agree": 1, "disagree": 0}, "mean_difference": -0.3, "mean_absolute_difference_as_percent_of_the_mean_size": 4.5, "mean_absolute_difference_in_changes_between_members_as_percent_of_their_mean_size": 12.8}, "r²SCAN-D4 against ωB97M-V": {"on_each_member's_sign": {"agree": 2, "disagree": 0}, "on_each_pair's_order": {"agree": 1, "disagree": 0}, "mean_difference": -4.15, "mean_absolute_difference_as_percent_of_the_mean_size": 8.9, "mean_absolute_difference_in_changes_between_members_as_percent_of_their_mean_size": 13.1}, "LC-ωPBE-D3(BJ) against ωB97M-V": {"on_each_member's_sign": {"agree": 2, "disagree": 0}, "on_each_pair's_order": {"agree": 1, "disagree": 0}, "mean_difference": -0.55, "mean_absolute_difference_as_percent_of_the_mean_size": 5.5, "mean_absolute_difference_in_changes_between_members_as_percent_of_their_mean_size": 15.5}, "CCSD(T) against ωB97M-V": {"on_each_member's_sign": {"agree": 2, "disagree": 0}, "on_each_pair's_order": {"agree": 1, "disagree": 0}, "mean_difference": -0.1, "mean_absolute_difference_as_percent_of_the_mean_size": 1.1, "mean_absolute_difference_in_changes_between_members_as_percent_of_their_mean_size": 3.0}, "ωB97M-V in C-PCM against ωB97M-V": {"on_each_member's_sign": {"agree": 2, "disagree": 0}, "on_each_pair's_order": {"agree": 1, "disagree": 0}, "mean_difference": 0.5, "mean_absolute_difference_as_percent_of_the_mean_size": 13.8, "mean_absolute_difference_in_changes_between_members_as_percent_of_their_mean_size": 39.0}}}]}